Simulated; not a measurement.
{"formula": "Sr2YbSbO6", "space_group": "P2_1/c", "property": "band gap and magnetic moments under pressure", "method": {"name": "r²SCAN, from cells of slightly less and more volume with the shape and atoms relaxed, at 0 K", "program": "dft", "known_error": "In our tests of r²SCAN on nine mostly stiff crystals without moments, the gap's dE/d ln V was on average 1.0 eV from the measured one and its dE/dP 7 meV per GPa, though a soft crystal's error per GPa can be many times that, and those tests say nothing of a magnet's slopes."}, "notes": ["The slopes leave out spin–orbit coupling, which can change them.", "The remaining notes are on the crystal's structure and ground state.", "r²SCAN binds trivalent Yb too weakly, by about 0.6 eV for each Yb atom beyond its usual error, and divalent YbCl₂ by 0.4, in our tests against measurement. It also puts Yb's filled 4f levels too high, which narrows the gap of a compound of divalent Yb or closes it.", "Beside the open 4f shell of trivalent Ce, Eu or Yb, the gap in r²SCAN usually opens at the 4f levels, and was 4 to 8 times too narrow in our tests on five oxides.", "With spin–orbit coupling a gap in r²SCAN is usually too narrow, so it needn't be nearer the real one than the gap without.", "r²SCAN can choose the wrong magnetic order, or give one to a crystal that really has none."], "caution": "Some of these results are doubtful; see the notes after them.", "structure": {"cell": {"a": 5.793, "b": 5.814, "c": 10.016, "beta": 125.12}, "sites": [["Sr", "4e", 0.2572, 0.0294, 0.7505], ["Yb", "2a", 0, 0, 0], ["Sb", "2d", 0.5, 0, 0.5], ["O", "4e", 0.1911, 0.0179, 0.2631], ["O", "4e", 0.2668, 0.7055, 0.0365], ["O", "4e", 0.3372, 0.2285, 0.0396]], "relaxed_in": "r²SCAN", "starting_structure": "a calculated one from the Materials Project"}, "values": {"gap_slope_with_pressure_meV_per_GPa": 8.1, "gap_slope_with_log_volume_eV": -1.21, "least_direct_gap_slope_with_log_volume_eV": -1.17, "log_moment_slope_with_log_volume": 0.02, "hydrostatic_bulk_modulus_GPa": 149}, "ground_state": {"method": "r²SCAN", "program": "dft", "energy_above_hull_meV_per_atom": 0, "band_gap_eV": 0.91, "band_gap_with_spin_orbit_eV": 0.75, "magnetic_order": "ferromagnetic", "kind_of_order_is_decided_in_this_method": false}, "notes_on_the_results": {"notes": ["With 2% less and more volume (steps of 0.02 in ln V), and the shape and atoms relaxed, in the same magnetic order, the pressure changes by +3.11 and −2.85 GPa, which is a bulk modulus of 149 GPa. Each 1% of volume changes a by 0.31%, b by 0.34% and c by 0.33%, and the angles too.", "The r²SCAN gap changes by +22 meV when squeezed and by −26 meV when stretched, so dE/d ln V is −1.21 eV and dE/dP is 8.1 meV per GPa.", "The least direct gap changes by +21 meV when squeezed and by −25 meV when stretched, so its dE/d ln V is −1.17 eV and its dE/dP is 7.8 meV per GPa.", "The integral of the spin density's size, which is 0.10 μB per atom, changes by −0.03% when squeezed and by +0.03% when stretched, so d ln m/d ln V is 0.02. The net moment doesn't change.", "Its elastic constants didn't settle whether the structure is mechanically stable, and these results are for it with its symmetry kept.", "The remaining notes are on the crystal's structure and ground state.", "Learned potentials relaxed some other structures of this formula and put them higher, and DFT didn't calculate them, so one may still be lower.", "The magnetic order is undecided, since the lowest states are too close to rank with confidence."]}, "run_times": {"this_property": ["r²SCAN relaxation in a fixed cell, 7 runs (20 atoms, 150 k-points, spin-polarised): from 5.7 min (3 steps) to 11 min (5 steps) on 16 vCPUs (AMD EPYC), summing to 57 min.", "r²SCAN single point with band energies, 3 runs (20 atoms, 150 k-points, bands at 62 k-points, spin-polarised): 3.8 to 4.9 min each on 16 vCPUs (AMD EPYC), summing to 14 min.", "Together these used 19 vCPU-hours."]}}